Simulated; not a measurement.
{"formula": "CaLa2TiO6", "space_group": "R-3", "property": "effective masses", "method": {"name": "r²SCAN without spin–orbit coupling or phonons, as the bare bands' conductivity masses, averaged over each edge's carriers at 300 K", "program": "The DFT code and BoltzTraP2 26.3.1", "known_error": "In our tests against HSE06 with spin–orbit coupling, r²SCAN's mean masses were 8% off for the electrons of 12 semiconductors and 13% off for the holes of nine, which were mostly too light."}, "notes": ["A carrier's mass is the harmonic mean over directions.", "The distance to the next band is the least at one k-point, among the states within 0.1 eV of the edge.", "Coordinates of k are in the reciprocal axes of the conventional cell.", "The remaining notes are on the crystal's structure and ground state.", "In a wide-gap oxide of Ti, V, Nb, Ta, Mo or W, the gap in r²SCAN is typically 0 to 15% below the measured edge of absorption, by our tests."], "structure": {"cell": {"a": 5.851, "c": 13.756}, "sites": [["Ca", "3a", 0, 0, 0], ["La", "6c", 0, 0, 0.2596], ["Ti", "3b", 0, 0, 0.5], ["O", "18f", 0.0374, 0.421, 0.2495]], "relaxed_in": "r²SCAN", "starting_structure": "a calculated one from the Materials Project"}, "values": {"electron_mass_mₑ": 2.6, "electron_masses_by_direction_mₑ": {"in the ab plane": 2.9, "along c": 2.3}, "electron_density_of_states_mass_mₑ": 6.2, "effective_density_of_conduction_states_at_300_K_per_cm3": 3.9e+20, "conduction_bottom_at": "zone-boundary point k = (0, 0.5, 1)", "distance_to_the_next_conduction_band_eV": 0.18, "hole_mass_mₑ": 2.0, "hole_masses_by_direction_mₑ": {"in the ab plane": 1.9, "along c": 2.2}, "hole_density_of_states_mass_mₑ": 4.9, "effective_density_of_valence_states_at_300_K_per_cm3": 2.7e+20, "valence_top_at": "zone-boundary point k = (0.5, 0, 0.5)", "distance_to_the_next_valence_band_eV": 0.18}, "ground_state": {"method": "r²SCAN", "program": "dft", "energy_above_hull_meV_per_atom": 32, "magnetic_order": "none"}, "notes_on_the_results": {"notes": ["The remaining notes are on the crystal's structure and ground state.", "Another structure of this formula, one from our own calculations in space group P2_1/c, lies 26 meV per atom below the crystal."]}, "run_times": {"this_property": ["r²SCAN single point with band energies (10 atoms, 4×4×4 k-mesh, bands at 74 k-points): 14 s on 4 vCPUs (AMD EPYC).", "r²SCAN single point with band energies, 4 runs (10 atoms, 4×4×4 k-mesh): from 7 s (bands at 290 k-points) to 9 s (bands at 320 k-points) on 16 vCPUs (AMD EPYC), summing to 32 s.", "BoltzTraP2, band interpolation and Boltzmann transport (10 atoms, 6 bands, 593 irreducible k-points): 10 s on 4 vCPUs (AMD EPYC).", "Together these used 10 vCPU-minutes."]}}